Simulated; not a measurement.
{"formula": "ZnS", "space_group": "R3m", "property": "refractive index and optical absorption", "method": {"name": "r²SCAN by independent particles, moved to HSE06's gap, without excitons, local fields, phonons or spin–orbit coupling", "program": "dft", "known_error": "In our tests on 54 crystals with direct gaps over 1.2 eV, it missed the refractive index measured below the gap by 3% on average, while Abbe numbers were about a quarter too high, and absorption near the edge was often only half the measured."}, "notes": ["The onsets share the error of HSE06's gap. In our tests on 150 semiconductors to which it gave 1 to 4 eV, HSE06 missed the measured gap by 0.3 eV on average, and was up to about 1 eV too narrow in ionic ones.", "The remaining notes are on the crystal's structure and ground state.", "A crystal with this formula and space group has been made, but this one began from another, predicted structure, and needn't have the same arrangement of atoms.", "The gap in r²SCAN is typically 20 to 30% too narrow, by our tests."], "structure": {"cell": {"a": 3.808, "c": 28.07}, "sites": [["Zn", "3a", 0, 0, 0], ["Zn", "3a", 0, 0, 0.2223], ["Zn", "3a", 0, 0, 0.4446], ["S", "3a", 0, 0, 0.0833], ["S", "3a", 0, 0, 0.3054], ["S", "3a", 0, 0, 0.5278]], "relaxed_in": "r²SCAN", "starting_structure": "a calculated one from the Materials Project"}, "values": {"refractive_index_at_long_wavelengths": 2.28, "electronic_permittivity": 5.2, "refractive_index_at_589_nm": 2.37, "refractive_index_at_589_nm_by_polarisation": {"across c": 2.36, "along c": 2.38}, "birefringence_at_long_wavelengths": 0.012, "birefringence_at_589_nm": 0.013, "abbe_number": 20, "onset_of_direct_absorption_at_1_per_μm_eV": 3.46, "onset_above_band_gap_eV": 0.04, "onset_of_direct_absorption_at_10_per_μm_eV": 4.71, "direct_absorption_at_589_nm_per_μm": 0, "efficiency_of_an_ideal_solar_cell_0.5_μm_thick_by_direct_absorption_percent": 1.4}, "measured": ["Measured on ZnS (phase not stated): electronic permittivity 5.1.", "Measured on ZnS (zincblende, F-43m): electronic permittivity 5.14.", "Measured on ZnS (sphalerite, F-43m): electronic permittivity 5.2.", "Measured on ZnS (phase not stated): refractive index 2.4 (Ag-activated).", "Measured on ZnS (P63mc): refractive index 2.368 (single crystal, at 589 nm, in the basal plane, 298 K, uniaxial crystal).", "Measured on ZnS (P63mc): refractive index 2.356 (single crystal, at 633 nm, along c, uniaxial crystal).", "Measured on ZnS (phase not stated): refractive index 2.37 (single value).", "Measured on ZnS (α): refractive index 2.275 (along c, n_infinity, electronic long-wavelength limit).", "Measured on ZnS (cubic, F-43m): refractive index 2.35 (at 633 nm, bulk, mean index).", "Measured on ZnS (wurtzite, P63mc): refractive index 2.26 (at 2000 nm, in the basal plane).", "Measured on ZnS (P63mc): refractive index 2.368 (at 600 nm, along c, 295 K).", "Measured on ZnS (wurtzite, P63mc): size of the birefringence 0.004 (single crystal, at 1400 nm).", "Measured on ZnS (wurtzite, P63mc): size of the birefringence 0.02."], "ground_state": {"method": "r²SCAN", "program": "dft", "energy_above_hull_meV_per_atom": 0, "magnetic_order": "none"}, "notes_on_the_results": {"notes": ["Every transition is moved up by 0.67 eV, which makes the least direct gap 3.42 eV, as in HSE06. That is also its band gap.", "The transition across r²SCAN's least direct gap, at Γ, is allowed: its Kane energy 2|p|²/m is 7.13 eV, as a mean over polarisations (11 across c and 0.00 along c). That is summed over the 2 transitions within about 0.03 eV of the lowest. Another strong transition lies only 0.06 eV higher, and isn't counted.", "The polarisations' onsets lie close together: their spread, from where one reaches 1 per μm to where all do, is 0.05 eV.", "Up to 10 eV, the mean ε₂, smoothed by 0.1 eV, has a peak of 12 at 7.0 eV."]}, "run_times": {"this_property": ["HSE06 single point with band energies (6 atoms, 100 k-points, bands at 2 k-points): 24 s on 16 vCPUs (Intel Xeon).", "r²SCAN single point with independent-particle optics (6 atoms, 169 k-points, 51 bands, k·p interpolation between the k-points): 35 s on 4 vCPUs (Intel Xeon).", "r²SCAN single point with independent-particle optics (6 atoms, 169 k-points, 1 k-point for the optics, 12 empty bands): 13 s on 4 vCPUs (Intel Xeon).", "Together these used 9.6 vCPU-minutes."]}}